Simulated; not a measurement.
{"formula": "W2Mn2Fe2GaAl", "space_group": "P-4m2", "property": "Bader charges", "method": {"name": "r²SCAN, with Bader's analysis of the density", "program": "our DFT code", "known_error": "In our tests on over 100 crystals, our DFT code's and VASP's mean charges of an element differed by 0.01 e in the median, and by about 0.3 e at most, in perchlorates, where our DFT code's match a calculation with all the electrons."}, "notes": ["Sites are numbered by element in the order of the structure's list, and are given only where an element's atoms differ by 0.05 e or more.", "A Bader charge is not an oxidation state: in a salt it's usually smaller, and in an alloy it also counts how the atoms share the space.", "Our own script averages the atoms' charges, and gives any maximum of the density on a bond between two like atoms of a non-metal or metalloid to those atoms.", "Electrons between the atoms, as in an electride, count as an atom's unless the density has a maximum there.", "The values leave out spin–orbit coupling.", "The remaining notes are on the crystal's structure and ground state.", "r²SCAN puts the magnetic metals Cr, Fe and Co too low in energy beside many of their compounds, so one that has been made can seem unstable, most of all where that element is among its competing phases.", "r²SCAN can give a metal moments that are too large, or that the real one lacks, and can choose the wrong order."], "values": {"mean_charges_e": {"W": -0.17, "Mn": -0.14, "Fe": -0.35, "Ga": -0.07, "Al": 1.39}, "charges_of_unlike_sites_e": {"W1": -0.11, "W2": -0.23}, "mean_basin_volumes_Å3": {"W": 17.3, "Mn": 12.4, "Fe": 12.8, "Ga": 13.1, "Al": 7.7}}, "structure": {"cell": {"a": 4.222, "c": 5.941}, "sites": [["W", "1a", 0, 0, 0], ["W", "1c", 0.5, 0.5, 0.5], ["Mn", "2g", 0, 0.5, 0.25], ["Fe", "2g", 0, 0.5, 0.7495], ["Ga", "1b", 0.5, 0.5, 0], ["Al", "1d", 0, 0, 0.5]], "relaxed_in": "r²SCAN", "starting_structure": "a calculated one from the Open Quantum Materials Database"}, "ground_state": {"method": "r²SCAN", "program": "our DFT code", "energy_above_hull_meV_per_atom": 129, "magnetic_order": "antiferromagnetic"}, "run_times": {"this_property": ["Our DFT code, r²SCAN single point with Bader charges (8 atoms, 810 k-points, spin-polarised): 68 s on 16 vCPUs (AMD EPYC)."]}}